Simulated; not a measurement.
{"formula": "Cs3WCl8", "space_group": "Cmc2_1", "property": "magnetic ground state among collinear orders", "method": {"name": "r²SCAN+U+rVV10 (U = 3 eV on W)", "program": "dft", "known_error": "On oxides and halides with a U in our tests, it told rightly whether a magnet has a net moment or is an antiferromagnet in 158 of 184, missed measured ordered moments by 0.3 μB on average, and gave an order to 10 of 11 that really have none. Its competing phases and elements may have used any of our builds. Put on one zero, their energies agreed within 0.13 meV per atom in nine of ten, but about one magnetic run in fifty ended in another state."}, "notes": ["The moments are spins alone, and a site's is that within a sphere whose radius is about 0.4 of its atom's shortest bond. That holds only a third to three quarters of a 4d or 5d ion's spin.", "A label such as Cl3 counts that element's sites, in the structure's order.", "The values with spin–orbit coupling rest on a further run, with no atom moved and the spins started along c. All the others leave it out.", "The magnetic orders were compared without spin–orbit coupling, which is strong on W, and can change which is lowest.", "A U can give moments to a compound with one d electron that really has none, as it does the metal SrVO₃, and VO₂, whose ions really pair.", "With a U, an order of the d orbitals can distort a crystal far more than it really does."], "caution": "Some of these results are doubtful; see the notes after them.", "values": {"magnetic_order": "ferromagnetic", "kind_of_order_is_decided_in_this_method": false, "net_moment_μB_per_formula_unit": 1.0, "magnetisation_T": 0.03, "site_moments_μB": {"W": 0.67, "Cl3": -0.03}, "with_spin_orbit": {"sizes_of_spin_moments_μB": {"W": 0.66}, "net_spin_moment_μB_per_formula_unit": 0.98}, "without_it_on_the_same_k_points": {"sizes_of_spin_moments_μB": {"W": 0.67}, "net_spin_moment_μB_per_formula_unit": 1.0}, "list_of_orders": [{"order": "spins opposed in none of the W–W pairs at 7.27 Å and all at 7.36 Å", "energy_meV_per_magnetic_atom": -0.1}, {"order": "parallel spins", "energy_meV_per_magnetic_atom": 0}, {"order": "spins opposed in half of the W–W pairs at 7.27 Å and all at 7.36 Å", "energy_meV_per_magnetic_atom": 0.1}, {"order": "spins opposed in half of the W–W pairs at 7.27 Å and none at 7.36 Å", "energy_meV_per_magnetic_atom": 0.2}, {"order": "spins opposed in all of the W–W pairs at 7.27 Å and all at 7.36 Å", "energy_meV_per_magnetic_atom": 0.2}]}, "structure": {"cell": {"a": 9.92, "b": 17.376, "c": 8.971}, "sites": [["Cs", "4a", 0, 0.1514, 0], ["Cs", "8b", 0.233, 0.0749, 0.492], ["W", "4a", 0, 0.3323, 0.5427], ["Cl", "4a", 0, 0.0025, 0.7418], ["Cl", "4a", 0, 0.2204, 0.3927], ["Cl", "4a", 0, 0.3308, 0.0547], ["Cl", "4a", 0, 0.4458, 0.688], ["Cl", "8b", 0.1645, 0.3862, 0.3871], ["Cl", "8b", 0.1665, 0.2783, 0.6936]], "relaxed_in": "r²SCAN+U+rVV10 (U = 3 eV on W)", "starting_structure": "a calculated one from the Alexandria database"}, "ground_state": {"method": "r²SCAN+U+rVV10", "program": "dft", "energy_above_hull_meV_per_atom": 68}, "notes_on_the_results": {"notes": ["By their coarse meshes of k-points, the list's energies can be several meV off.", "The crystal's relaxation began in space group P6_3mc with 24 atoms in the primitive cell, and didn't keep that symmetry.", "The magnetic order is undecided, since the lowest states are too close to rank with confidence. One of them has opposed spins and no net moment, and the values are for another. The spins lie 7.3 Å or more apart and hardly couple, so they would be paramagnetic at all but the lowest temperatures.", "No state is clearly lower than this one, of those found from eight collinear starts. The list's distances and energies, per W, are from rougher runs with fewer k-points, on the structure relaxed from parallel spins. With the full k-points, and relaxed only where that promised a gain, the best other state lies 0.1 meV per W lower. That is so slight that parallel spins are shown by convention. In the rougher runs, an opposed order at +0.2 meV per W has a gap in r²SCAN+U+rVV10 that is 0.13 eV wider than parallel spins'. The list leaves out further states, from +0.2 up.", "The electrons with a U may settle in several states, and this is the lowest that a search found in this cell. The orbitals with a U have less symmetry than the starting structure, and the atoms were free to follow. A run that starts from free atoms' orbitals, with high parallel spins, ends instead in a metal. That lies 28 meV per atom above the lowest state that a search of the orbitals finds, with both on a starting guess that a learned potential had relaxed and DFT hadn't.", "The gap in r²SCAN+U+rVV10 may be too narrow, but a U on Mo or W can also open a gap in a crystal that is really a metal."]}}